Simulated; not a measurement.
{"formula": "BaPd3O4", "space_group": "Pm-3n", "property": "plasma frequency and Fermi velocity", "method": {"name": "r²SCAN", "program": "The DFT code and BoltzTraP2 26.3.1", "known_error": "In our tests on 28 metals, its plasma frequencies missed the measured ones by 13% in the median and were mostly too high, most of all in the magnets Fe and FeSn, at 1.7 and 2.6 times the measured."}, "notes": ["BoltzTraP2 interpolated the bands from 110 irreducible k-points. The sums over the Fermi surface are at 300 K, without spin–orbit coupling. The plasma frequency is Drude's, unscreened. All electrons are taken to have one mean free path λ, which isn't calculated. Correlations that make electrons heavier are left out."], "caution": "Some of these results are doubtful; see the notes after them.", "structure": {"cell": {"a": 5.974}, "sites": [["Ba", "2a", 0, 0, 0], ["Pd", "6c", 0.25, 0, 0.5], ["O", "8e", 0.25, 0.25, 0.25]], "relaxed_in": "r²SCAN", "starting_structure": "a calculated one from the Alexandria database"}, "values": {"plasma_frequency_eV": 0.95, "rms_fermi_velocity_1e5_m_per_s": 1.71, "resistivity_times_mean_free_path_1e-16_ohm_m2": 108}, "ground_state": {"method": "r²SCAN", "program": "dft", "energy_above_hull_meV_per_atom": 46, "magnetic_order": "none"}, "notes_on_the_results": {"notes": ["On their own k-mesh, these sums have 0.16 states per eV and atom at the Fermi level.", "In this method it has few carriers, whose number rests on a slight overlap of the bands, so these figures are only rough.", "The remaining notes are on the crystal's structure and ground state.", "The ground state's bands, in r²SCAN, touch or overlap only slightly, and that functional can close a real gap."]}, "run_times": {"this_property": ["r²SCAN single point with band energies (16 atoms, 256 k-points, bands at 28 k-points): 28 s on 4 vCPUs (Intel Xeon).", "r²SCAN single point with band energies, 4 runs (16 atoms, 256 k-points): from 9 s (bands at 56 k-points) to 44 s (bands at 320 k-points) on 16 vCPUs (Intel Xeon), summing to 1.7 min.", "BoltzTraP2, band interpolation and Boltzmann transport, 3 runs (16 atoms, 6 bands): from 3 s (28 irreducible k-points) to 5 s (110 irreducible k-points) on 4 vCPUs (AMD EPYC), summing to 11 s.", "Together these used 29 vCPU-minutes."]}}